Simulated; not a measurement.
{"formula": "CdGeAs2", "space_group": "I-42d", "property": "the elastic constants, and the bulk, shear and Young's moduli", "method": {"name": "small strains, starting from the crystal as relaxed in OFR2", "program": "VASP 6.6.1", "run_in": "OFR2", "as_run": ["VASP strained the relaxed crystal, in OFR2."], "in_general": "The cell is strained slightly along each independent direction, its atoms are relaxed, and the elastic constants are read from the stresses, in the ground state's own method and magnetic order. The moduli are Hill's means for a dense polycrystal at 0 K. They say how a perfect crystal gives at first, and nothing of when it yields or breaks. Our DFT code, VASP or ABINIT gives the forces and stresses, and our own scripts fit the constants to them. Outside our DFT code they also relax the atoms, and they correct VASP's stress for its cutoff."}, "notes": ["VASP strained the relaxed crystal, in OFR2."], "structure": {"cell": {"a": 5.937, "c": 11.251}, "sites": [["Cd", "4a", 0, 0, 0], ["Ge", "4b", 0, 0, 0.5], ["As", "8d", 0.2769, 0.25, 0.125]], "relaxed_in": "OFR2", "starting_structure": "a calculated one from the Materials Project"}, "values": {"bulk_modulus_in_GPa": 63, "shear_modulus_in_GPa": 30, "Young's_modulus_in_GPa": 78}, "notes_on_the_results": {"notes": ["Elastic constants in GPa (atoms relaxed under strains of about 2%, x along a and y in the plane of a and b): C₁₁ = 93.2, C₁₂ = 49.7, C₁₃ = 50.8, C₃₃ = 82.2, C₄₄ = 40.8, C₆₆ = 39.0.", "A polycrystal, by Hill's mean: bulk modulus 63.4 GPa, shear modulus 30.0 GPa, Young's modulus 77.6 GPa, Poisson's ratio 0.30."]}, "run_times": {"this_calculation": ["The learned potential PET-OMat, finite-difference Hessian to precondition DFT's relaxation, 4 runs (8 atoms): 11 to 12 s each on 4 vCPUs (AMD EPYC), summing to 46 s.", "VASP, OFR2 relaxation in a fixed cell for the elastic constants, 4 runs (8 atoms, 12×12×12 k-mesh): from 13 min (3 steps) to 55 min (4 steps) on 32 vCPUs (AMD EPYC), summing to 2.3 h.", "Together these used 74 vCPU-hours."]}}